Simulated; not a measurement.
{"formula": "Ca2AuAl7", "space_group": "P4mm", "property": "relaxed structure and formation energy", "method": {"name": "r²SCAN", "program": "dft", "known_error": "On alloys and other crystals with few anions or none in our tests, it missed measured formation enthalpies by 0.05 eV per atom and volumes by 1.5% on average. Its competing phases and elements may have used one too. Put on one zero, their energies agreed within 0.13 meV per atom in nine of ten, but about one magnetic run in fifty ended in another state."}, "notes": ["A learned potential took the relaxation's first steps, and DFT finished it. No distortion of lower symmetry was looked for, except any that an order of spins or orbitals brings, so the crystal may be unstable against one.", "The values with spin–orbit coupling rest on a further run, with no atom moved. All the others leave it out.", "The hull is built from a list of measured and predicted phases of these elements, in the same method. Most of those were relaxed by a learned potential and then loosely by DFT, which in a few left the potential's cell as it was.", "In our tests the cohesive energies of 22 transition metals missed by 0.4 eV per atom on average, and a compound carries its elements' errors in proportion.", "The states at the Fermi level are averaged over about 0.1 eV.", "A label such as Ca1 counts that element's sites, in the structure's order.", "The formation energy is relative to fcc Ca, fcc Au and fcc Al.", "Our list of phases has no other structure of this formula, so none was compared."], "structure": {"cell": {"a": 4.213, "c": 11.52}, "sites": [["Ca", "1a", 0, 0, 0], ["Ca", "1b", 0.5, 0.5, 0.4917], ["Au", "1a", 0, 0, 0.383], ["Al", "1a", 0, 0, 0.6004], ["Al", "1b", 0.5, 0.5, 0.1087], ["Al", "1b", 0.5, 0.5, 0.8854], ["Al", "2c", 0.5, 0, 0.2507], ["Al", "2c", 0.5, 0, 0.7444]], "relaxed_in": "r²SCAN", "before_relaxation": {"source": "a guess, made by putting other elements into another crystal's structure, and relaxing or resizing it with learned potentials", "space_group": "P4mm", "cell": {"a": 4.252, "c": 11.315}, "sites": [["Ca", "1a", 0, 0, 0], ["Ca", "1b", 0.5, 0.5, 0.4913], ["Au", "1a", 0, 0, 0.3784], ["Al", "1a", 0, 0, 0.599], ["Al", "1b", 0.5, 0.5, 0.1071], ["Al", "1b", 0.5, 0.5, 0.8824], ["Al", "2c", 0.5, 0, 0.2483], ["Al", "2c", 0.5, 0, 0.7426]]}}, "values": {"formation_energy_eV_per_atom": -0.399, "energy_above_hull_meV_per_atom": 0, "cohesive_energy_eV_per_atom": 3.67, "band_gap_eV": 0.0, "states_at_fermi_level_per_eV_per_atom": 0.24, "unenhanced_sommerfeld_coefficient_mJ_per_K2_per_mol_of_atoms": 0.56, "density_g_per_cm3": 3.78, "volume_Å3_per_atom": 20.45, "magnetic_order": "none", "formation_energy_with_spin_orbit_eV_per_atom": -0.409, "band_gap_with_spin_orbit_eV": 0.0, "states_at_fermi_level_with_spin_orbit_per_eV_per_atom": 0.24, "dimensions_of_bonding": 3, "is_polar": true, "nearest_neighbours_Å": {"Au–Al": 2.5, "Al–Al": 2.57, "Ca–Al": 3.23, "Ca–Au": 3.23}, "neighbours": {"Ca1": "16 Al at 3.23 to 3.62 Å", "Ca2": "4 Au at 3.23 Å and 12 Al (4 at 3.23, 4 at 3.48 and 4 at 3.59 Å)", "Au": "5 Al (1 at 2.50 and 4 at 2.60 Å) and 4 Ca at 3.23 Å", "Al1": "1 Au at 2.50 Å, 4 Al at 2.68 Å and 4 Ca at 3.23 Å", "Al2 and Al3": "5 Al at 2.57 to 2.67 Å and 4 Ca at 3.23 to 3.26 Å", "Al4": "2 Au at 2.60 Å, 6 Al (2 at 2.67 and 4 at 2.98 Å) and 4 Ca (2 at 3.48 and 2 at 3.57 Å) [distorted cuboctahedron]", "Al5": "8 Al (2 at 2.66, 2 at 2.68 and 4 at 2.98 Å) and 4 Ca (2 at 3.59 and 2 at 3.62 Å) [distorted cuboctahedron]"}, "lowest_mixture_of_other_formulas": [{"formula": "CaAuAl3", "space_group": "I4mm", "share_of_atoms": 0.5, "formation_energy_eV_per_atom": -0.54, "structure_is_from": "the Materials Project"}, {"formula": "CaAl2", "space_group": "Fd-3m", "share_of_atoms": 0.3, "formation_energy_eV_per_atom": -0.363, "structure_is_from": "the Materials Project"}, {"formula": "Al", "share_of_atoms": 0.2}], "energy_above_that_mixture_meV_per_atom": -20}, "notes_on_the_results": {"notes": ["The relaxed crystal is itself among the listed phases, one built by analogy with a form of Ca₂AuGa₇.", "No moments survive from a start with parallel spins."]}, "run_times": {"relaxation_and_ground_state": ["The learned potential PET-MAD, first guess at the structure, which DFT may not use (10 atoms): 10 s on 4 vCPUs (Intel Xeon).", "r²SCAN single point, 4 runs (10 atoms): from 12 s (144 k-points, light settings) to 18 s (432 k-points) on 4 vCPUs (AMD EPYC), summing to 60 s.", "r²SCAN relaxation, 2 runs (10 atoms): 10 s (196 k-points, 6 steps) and 15 s (432 k-points, 5 steps) on 16 vCPUs (AMD EPYC).", "r²SCAN single point with band energies (10 atoms, 256 k-points, bands at 121 k-points): 13 s on 16 vCPUs (AMD EPYC).", "r²SCAN single point with density of states (10 atoms, 147 k-points, 1,176-point k-mesh for the density of states): 12 s on 16 vCPUs (AMD EPYC).", "r²SCAN+SOC single point with density of states (10 atoms, 147 k-points, 1,176-point k-mesh for the density of states): 31 s on 16 vCPUs (AMD EPYC).", "Together these used 26 vCPU-minutes."]}}